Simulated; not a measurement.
{"formula": "BaMg4Zn", "space_group": "Pmma", "property": "Bader charges", "method": {"name": "r²SCAN, with Bader's analysis of the density", "program": "our DFT code", "known_error": "In our tests on over 100 crystals, our DFT code's and VASP's mean charges of an element differed by 0.01 e in the median, and by about 0.3 e at most, in perchlorates, where our DFT code's match a calculation with all the electrons."}, "notes": ["Sites are numbered by element in the order of the structure's list, and are given only where an element's atoms differ by 0.05 e or more.", "A Bader charge is not an oxidation state: in a salt it's usually smaller, and in an alloy it also counts how the atoms share the space.", "Our own script averages the atoms' charges, and gives any maximum of the density on a bond between two like atoms of a non-metal or metalloid to those atoms.", "Electrons between the atoms, as in an electride, count as an atom's unless the density has a maximum there."], "values": {"mean_charges_e": {"Ba": 1.04, "Mg": 0.62, "Zn": -3.53}, "charges_of_unlike_sites_e": {"Mg1": 1.04, "Mg2": 0.44, "Mg3": 0.51}, "mean_basin_volumes_Å3": {"Ba": 33.0, "Mg": 19.3, "Zn": 53.2}}, "structure": {"cell": {"a": 8.645, "b": 4.594, "c": 8.233}, "sites": [["Ba", "2e", 0.25, 0, 0.4002], ["Mg", "2a", 0, 0, 0], ["Mg", "2f", 0.25, 0.5, 0.045], ["Mg", "4j", 0.0677, 0.5, 0.724], ["Zn", "2e", 0.25, 0, 0.8077]], "relaxed_in": "r²SCAN", "starting_structure": "a calculated one from the Alexandria database"}, "ground_state": {"method": "r²SCAN", "program": "our DFT code", "energy_above_hull_meV_per_atom": 19, "magnetic_order": "none"}, "run_times": {"this_property": ["Our DFT code, r²SCAN single point with Bader charges (12 atoms, 270 k-points): 13 s on 16 vCPUs (AMD EPYC)."]}}